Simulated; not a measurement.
{"formula": "C20H28MgNa2O26", "space_group": "C2/m", "property": "Bader charges", "method": {"name": "r²SCAN+rVV10, with Bader's analysis of the density", "program": "our DFT code", "known_error": "In our tests on over 100 crystals, our DFT code's and VASP's mean charges of an element differed by 0.01 e in the median, and by about 0.3 e at most, in perchlorates, where our DFT code's match a calculation with all the electrons."}, "notes": ["Sites are numbered by element in the order of the structure's list, and are given only where an element's atoms differ by 0.05 e or more.", "A Bader charge is not an oxidation state: in a salt it's usually smaller, and in an alloy it also counts how the atoms share the space.", "Our own script averages the atoms' charges, and gives any maximum of the density on a bond between two like atoms of a non-metal or metalloid to those atoms.", "The remaining notes are on the crystal's structure and ground state.", "The gap in r²SCAN+rVV10 is typically 20 to 30% too narrow, by our tests."], "structure": {"cell": {"a": 7.003, "b": 20.217, "c": 10.226, "beta": 101.97}, "sites": [["Na", "4i", 0.3164, 0, 0.3266], ["Mg", "2a", 0, 0, 0], ["H", "4h", 0, 0.1259, 0.5], ["H", "4h", 0, 0.3666, 0.5], ["H", "8j", 0.0838, 0.3726, 0.0631], ["H", "8j", 0.0876, 0.1297, 0.0602], ["H", "8j", 0.1037, 0.039, 0.776], ["H", "8j", 0.1299, 0.4612, 0.9394], ["H", "8j", 0.2245, 0.4617, 0.3993], ["H", "8j", 0.2175, 0.2485, 0.1581], ["C", "4h", 0, 0.1793, 0.5], ["C", "4h", 0, 0.3131, 0.5], ["C", "8j", 0.1009, 0.2112, 0.6141], ["C", "8j", 0.1006, 0.2811, 0.6142], ["C", "8j", 0.2002, 0.1645, 0.7233], ["C", "8j", 0.1987, 0.3287, 0.7217], ["O", "4g", 0, 0.1003, 0], ["O", "4g", 0, 0.4023, 0], ["O", "4i", 0.0382, 0, 0.803], ["O", "4i", 0.2989, 0, 0.0848], ["O", "4i", 0.3278, 0, 0.5625], ["O", "8j", 0.1964, 0.1043, 0.6987], ["O", "8j", 0.1973, 0.3881, 0.6984], ["O", "8j", 0.2158, 0.1942, 0.1618], ["O", "8j", 0.2159, 0.6879, 0.1635]], "relaxed_in": "r²SCAN+rVV10", "starting_structure": "a measured one from the Crystallography Open Database"}, "values": {"mean_charges_e": {"Na": 0.91, "Mg": 1.78, "H": 0.57, "C": 0.68, "O": -1.27}, "charges_of_unlike_sites_e": {"H1": 0.14, "H2": 0.14, "H3": 0.64, "H4": 0.64, "H5": 0.64, "H6": 0.64, "H7": 0.62, "H8": 0.67, "C1": -0.01, "C2": -0.01, "C3": -0.04, "C4": -0.04, "C5": 1.74, "C6": 1.72, "O1": -1.31, "O2": -1.27, "O3": -1.31, "O4": -1.34, "O5": -1.26, "O6": -1.28, "O7": -1.26, "O8": -1.25, "O9": -1.25}, "mean_basin_volumes_Å3": {"Na": 8.8, "Mg": 4.6, "H": 2.2, "C": 7.6, "O": 17.6}}, "ground_state": {"method": "r²SCAN+rVV10", "program": "our DFT code", "energy_above_hull_meV_per_atom": 88, "magnetic_order": "none"}, "notes_on_the_results": {"notes": ["The basins leave out 2% of the cell, where the density is under 0.001 electrons per bohr³.", "The remaining notes are on the crystal's structure and ground state.", "Its volume ends 6% smaller than in the measured structure from which it began. The calculation leaves out thermal and zero-point expansion."]}, "run_times": {"this_property": ["Our DFT code, r²SCAN+rVV10 single point with Bader charges (77 atoms, 60 k-points): 37 s on 16 vCPUs (AMD EPYC)."]}}